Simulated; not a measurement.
{"formula": "In2Se3", "space_group": "P6_1", "property": "spontaneous polarisation and its reversal", "method": {"name": "r²SCAN+rVV10, by the Berry phase along a path from a relaxed non-polar structure, at 0 K", "program": "The DFT code, with our own scripts for that structure, the path, the branch and the barrier", "known_error": "In our tests on 22 ferroelectric phases, the polarisation at 0 K was typically 28% from the one measured at finite temperature and usually too high, by half or more in all five with barriers under 5 meV per atom. At worst it was 6.6 times the measured one in SrBi₂Ta₂O₉ and 3.5 times in Sn₂P₂S₆, or 1.9 and 2.3 times other published values, which we took up only after seeing those misses. No measurement tests the barrier or the field."}, "notes": ["The polarisation is the change from the reference, a non-polar structure halfway to the reversed crystal, on the one branch that the Berry phase follows over 6 points of a path from there to the crystal, which are interpolated and not relaxed. It is the charge that this route carries, and one that moves other atoms, or turns whole molecules, can give another size or the opposite sign.", "The reference was relaxed with its symmetry held, and is given with its own axes, origin and order of sites.", "The reference is the top of the path. Another route could be easier.", "The ideal field comes from the path's steepest slope of the energy against the polarisation, with the whole crystal turning over at once. Real crystals switch at far lower fields, by moving the walls between domains, if they don't break down first.", "The remaining notes are on the crystal's structure and ground state.", "The gap in r²SCAN+rVV10 is typically 20 to 30% too narrow, by our tests."], "values": {"spontaneous_polarisation_μC_per_cm2": 20.4, "switching_barrier_upper_bound_meV_per_atom": 10.7, "polar_well_depth_upper_bound_meV_per_atom": 10.7, "ideal_switching_field_upper_bound_MV_per_cm": 4.6, "its_components_along_the_axes_μC_per_cm2": {"c": -20.4}, "quanta_between_branches_μC_per_cm2": {"c": 35.8}, "shifts_along_the_polarisation_Å": {"In1": 0.34, "In2": 0.2, "Se1": -0.35, "Se2": 0.14, "Se3": 0.21}, "reference_band_gap_eV": 1.44, "reference_energy_above_the_crystal_meV_per_atom": 10.7, "reference_structure": {"space_group": "P6_122", "cell": {"a": 7.171, "c": 19.376}, "sites": [["In", "12c", 0.0132, 0.3243, 0.0175], ["Se", "6a", 0.6369, 0, 0], ["Se", "12c", 0.0589, 0.3494, 0.1566]]}}, "structure": {"cell": {"a": 7.189, "c": 19.353}, "sites": [["In", "6a", 0.0091, 0.3099, 0], ["In", "6a", 0.0175, 0.6713, 0.139], ["Se", "6a", 0.0317, 0.6651, 0.3516], ["Se", "6a", 0.0415, 0.6937, 0.003], ["Se", "6a", 0.0755, 0.3454, 0.1461]], "relaxed_in": "r²SCAN+rVV10", "starting_structure": "a measured one from the Crystallography Open Database"}, "ground_state": {"method": "r²SCAN+rVV10", "program": "dft", "energy_above_hull_meV_per_atom": 0, "magnetic_order": "none"}, "notes_on_the_results": {"notes": ["The shifts of the crystal's sites run from the reference to the crystal, and are measured from the mean of the Se atoms. The largest shift in any direction is 0.41 Å, of Se.", "The path has a gap at every point that was calculated."]}, "run_times": {"this_property": ["r²SCAN+rVV10 relaxation (30 atoms, 32 k-points, 6 steps): 3.6 min on 16 vCPUs (AMD EPYC).", "r²SCAN+rVV10 single point (30 atoms, 54 k-points): 51 s on 16 vCPUs (Intel Xeon).", "r²SCAN+rVV10 single point with band energies, 2 runs (30 atoms, 32 k-points): 49 s (bands at 3 k-points) and 2.1 min (bands at 26 k-points) on 16 vCPUs.", "r²SCAN+rVV10 single point with Berry-phase polarisation, 6 runs (30 atoms, 32 k-points): 65 s to 3.0 min each on 16 vCPUs, summing to 12 min.", "Together these used 5.1 vCPU-hours."]}}